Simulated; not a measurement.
{"formula": "Tb7RhI12", "space_group": "R-3", "property": "point defect", "of": {"defect": "Rh vacancy"}, "method": {"name": "HSE06 supercell at one k-point, with the atoms held where r²SCAN+rVV10 left them after a search in PBEsol, and corrected for its size", "program": "VASP 6.6.1, with our DFT code for the band gap and the permittivities, and pydefect 0.10.1 for the correction"}, "notes": ["Each charge's spin was chosen at a k-point that splits degenerate levels, and in PBEsol unless another came close there, so a higher one may be the true one.", "The remaining notes are on the crystal's structure and ground state.", "Tb is calculated as trivalent, with its 4f electrons held in the core, so their moment and levels are left out. Its PAW file is pslibrary's, regenerated with an added f projector that was set by agreement with VASP.", "The ground state's values with spin–orbit coupling are our DFT code's without it, plus the changes that VASP finds in r²SCAN, since our DFT code can't add it with our PAW files that hold 4f electrons in the core."], "caution": "Some of these results are doubtful; see the notes after them.", "values": {"host_band_gap_eV": 0.45, "transition_levels": []}, "structure": {"cell": {"a": 15.436, "c": 10.733}, "sites": [["Tb", "3a", 0, 0, 0], ["Tb", "18f", 0.0442, 0.16, 0.3591], ["Rh", "3b", 0, 0, 0.5], ["I", "18f", 0.016, 0.5876, 0.16], ["I", "18f", 0.0507, 0.1817, 0.8401]], "relaxed_in": "r²SCAN+rVV10", "starting_structure": "a calculated one from the Materials Project"}, "ground_state": {"method": "r²SCAN+rVV10", "program": "our DFT code", "energy_above_hull_meV_per_atom": 0, "magnetic_order_without_4f_moments": "none"}, "notes_on_the_results": {"notes": ["Charges from +3 to −1 were calculated, in a supercell of 60 atoms whose images lie 10.7 Å apart. There, at one mean-value k-point, away from Γ, VASP relaxed 17 defect structures with PBEsol, and then, with r²SCAN+rVV10, the best at each charge that the defect held. A relaxation stops, often at its first step in the second functional, once it is predicted to gain under 4 meV more in the first or 8 meV in the second, and that gain is counted. One that runs out of steps may have up to 50 meV left. The size correction (after Kumagai and Oba) uses a static permittivity of 10.1 to 18.6 by axis, from our DFT code's perturbation theory with r²SCAN. That functional gives this crystal a direct gap of only 0.19 eV, so the permittivity is a rough one, from a coarse k-mesh that avoids the points of high symmetry.", "VASP then ran HSE06 on one of the defect's structures and on the perfect cell, with the atoms held. Those are the states that were stable in r²SCAN or might become so, and the hybrid hasn't tested any other charge. The valence-band top is the perfect cell's highest level, moved by r²SCAN's step from its k-point to the true top, and the gap of 0.4 eV is HSE06's by our DFT code. These values leave out spin–orbit coupling, which hardly changes the ground state's gap. The 4f electrons of Tb are held in the core, so any band edge, level or trapping that they would bring is left out.", "The defect is neutral at every Fermi level, with no level found in the gap. No positive state was found to be stable in the gap. No negative state was found to be stable in the gap.", "Counting from the valence-band top, the study from r²SCAN+rVV10's energies, in the same gap, has no level in the gap.", "At a charge of 0, with three unpaired electrons and 78% of the atoms' spin on seven Tb, its 6 nearest Tb (at first 2.68 Å away) move about 0.1 Å inwards.", "In r²SCAN another spin lay about as low at a charge of 0. The hybrid wasn't run with that spin, so such a charge may be more stable than it seems here.", "The remaining notes are on the crystal's structure and ground state.", "The ground state's band edges weren't searched for again with spin–orbit coupling, so its gap with that may be too wide.", "In r²SCAN+rVV10, a gap as narrow as this crystal's is often half the real one, or less."], "on_the_method": {"known_error": "This sort of defect wasn't checked systematically, but donors' levels deeper than 0.1 eV were 0.3 eV from measured ones on average, and anion vacancies' 0.5 eV."}}, "run_times": {"this_property": ["Our DFT code, r²SCAN single point (20 atoms, 3×3×3 k-mesh): 43 s on 4 vCPUs (Intel Xeon).", "Our DFT code, r²SCAN single point (20 atoms, 4×4×4 k-mesh): 16 s on 16 vCPUs (Intel Xeon).", "Our DFT code, r²SCAN single point with band energies, 3 runs (20 atoms, 28 k-points): from 14 s (bands at 15 k-points) to 22 s (bands at 46 k-points) on 16 vCPUs (AMD EPYC), summing to 55 s.", "Our DFT code, r²SCAN single point with band energies (20 atoms, 3×3×3 k-mesh, bands at 4 k-points): 22 s on 4 vCPUs (Intel Xeon).", "Our DFT code, HSE06 single point with band energies, 2 runs (20 atoms, 3×3×3 k-mesh): 8.9 min (bands at 4 k-points) and 14 min (bands at 9 k-points) on 32 vCPUs (Intel Xeon).", "Our DFT code, HSE06 single point (20 atoms, 3×3×3 k-mesh): 2.7 min on 32 vCPUs (Intel Xeon).", "Our DFT code, r²SCAN DFPT permittivity and Born charges with their ground state (20 atoms, 3×3×3 k-mesh): 8.7 min on 16 vCPUs (AMD EPYC).", "Our DFT code, r²SCAN DFPT Γ-point phonons with their ground state (20 atoms, 3×3×3 k-mesh): 59 min on 16 vCPUs (Intel Xeon).", "pydefect, finite-size charge corrections, 16 runs: 2 to 5 s each on 4 vCPUs, summing to 48 s.", "Its runs, timed or not, include those on the perfect crystal, and the semilocal search for the defect's structures."]}}